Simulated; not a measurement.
{"what": "the O 1s XPS line, atom by atom", "series": ["the O 1s line in this stack, by the atom's bonds and depth, with typical atoms of the commonest and the most unlike bondings", "the O 1s line of a film, from that of the amorphous La₂O₃ beside it, by the film", "the O 1s line of O in each bonding at an interface, from that of the amorphous La₂O₃ there, by the stack"], "stack": "amorphous La₂O₃ on amorphous HfO₂", "model": "The clean cell has 210 atoms and is 11.0 × 11.0 Å in the plane. It repeats 13 Å of amorphous La₂O₃ and 12 Å of amorphous HfO₂, with no vacuum. The periodic stack has 13 Å of amorphous La₂O₃ and 12 Å of amorphous HfO₂, with two abrupt interfaces and no hydrogen. Both glasses were melted and quenched together, with walls to keep their cations from mixing, on the learned potential NEP89, and then annealed on the learned potential PET-MAD, while a restraint kept the layers from polarising along the normal. This one was chosen from 8 that r²SCAN relaxed, by their energies, gaps, built-in fields and odd coordinations. r²SCAN aged it by keeping whichever of 280 local disturbances lowered it, and relaxed its atoms and its period at a fixed area. It is one model of many possible local structures.", "method": "XPS binding energies by ΔSCF in VASP 6.6.1, with plane waves to 420 eV and PAW potentials, in the screened hybrid HSE06, the meta-GGA r²SCAN and the GGA PBEsol, each self-consistent. A binding energy is the total energy with one core electron taken from one atom, less the ground state's, with the atoms held. The valence electrons relax about the hole. The hole is spherical and has no spin, and the other core electrons are frozen, so there are no multiplets, spin–orbit splittings, satellites or widths. The structures were relaxed beforehand in our DFT code's HSE06. The runs have the one k-point (¼, ¼, ¼). The electron leaves the cell, and the hole's periodic images are removed by this study's own solution of Komsa and Pasquarello's model, with the layers' calculated optical permittivities. That leaves a lone hole at its nearest interface, with the thick layer on each side going on for ever, and with any layer of under 8.5 Å between them as it is. No layer has free carriers. The PAW files are Hf_sv_GW, La and O. VASP's warning from BRMIX comes once, as a charged cell's run starts from neutral atoms' densities, and is harmless there. Where mixing didn't settle, a run went on by direct minimisation, and any error from FEXCP is that first try's.", "known_errors": "Against measurements, this study's HSE06 values (r²SCAN's at metals) were off on average by 0.32 eV (28.4%) in 55 shifts of atoms at interfaces or defects (with the right sign in 50 of the 51 of 0.3 eV or more), 0.33 eV (12.1%) in 16 shifts between layers (with the right sign in 16 of the 16 of 0.3 eV or more) and 0.42 eV (42% of a typical shift of 1 eV) in 38 lines counted from another element's or from a metal's Fermi level. Our marks are 25% with nine right signs in ten for each of the first two groups, and 0.5 eV for the third. By those, the first misses. Without GeO₂'s values, whose miss led us to change Ge's PAW file, the first group was 0.29 eV (26.6%) off, and the first misses. 49 more measured values have no calculated one. A measured peak's assignment to a bonding is itself often inferred, and some were measured on another shell, as Ga's and Ge's 3d. Of the shifts in the first two groups, O's 12 were 0.50 eV (32.1%) off. As a test of the frozen core, HSE06's shifts between gas molecules were set against all-electron ΔSCF in PySCF: O 1s was, on average over 15 shifts, 0.02 eV (1%) off. In r²SCAN, a cell of twice the area moved six shifts in three clean stacks by up to 0.04 eV (4% of a shift of 1 eV), and a 4 × 4 mesh of k-points by up to 0.01. A shift between two layers includes this model's interface dipole. Its error can only be judged from the band offsets, which have the functional's own error too.", "notes": ["No hole was made on La, as in tests that pulled its empty 4f shell under the filled levels, and didn't converge."], "conventions": "A shift is positive where the binding energy is higher, and counts from a layer's mean line in the clean stack: O 1s from that of the amorphous La₂O₃. A mean line is that of the layer's regular inner atoms, with their mean initial state and the mean screening of up to three of them. A shift's initial-state part is that of the core's Kohn–Sham level in the ground state, and its final-state part is the rest, which comes from how the hole is screened. Each binding energy is calculated as a difference from the same line in a gas, and put on an absolute scale by the measured O 1s at 539.9 eV in H₂O (as given in Huang, J. Chem. Theory Comput., 20, 7990, 2024). A shift uses no measured value. The valence edge of amorphous La₂O₃ is its bulk's, at the layer's middle in the clean stack, in each functional's own bands, and a crystal's includes spin–orbit coupling. Its distance from this cell's last filled level is our DFT code's, with r²SCAN's for PBEsol. A measurement from the Fermi level is higher by that level's height over the edge. An IAO charge is an atom's charge in our DFT code's intrinsic atomic orbitals, in HSE06, without the hole. Atoms keep their numbers in the clean stack. A depth counts from the plane that divides two layers, which an interface's own atoms can lie on either side of. Interface 1 is amorphous La₂O₃ under amorphous HfO₂. Interface 2 is amorphous La₂O₃ over amorphous HfO₂.", "mean_lines": [{"line": "O 1s", "layer": "amorphous La₂O₃", "inner_atoms": 29, "of_which_a_hole_counts_in_the_mean": 3, "shift_eV": "the zero", "O 1s binding energy from the valence edge of amorphous La₂O₃, eV": {"HSE06": 526.71, "r²SCAN": 527.4, "PBEsol": 527.84}, "standard_deviation_of_their_initial_state_shifts_in_PBEsol_eV": 0.14, "slope_of_the_layer's_initial_state_shifts_along_z_in_PBEsol_eV_per_nm": 0.08, "part of the line that is screening by the other layers, in the continuum model, eV": 0.0}, {"line": "O 1s", "layer": "amorphous HfO₂", "inner_atoms": 42, "of_which_a_hole_counts_in_the_mean": 3, "shift_eV": {"HSE06": 1.49, "r²SCAN": 1.41, "PBEsol": 1.29}, "O 1s binding energy from the valence edge of amorphous La₂O₃, eV": {"HSE06": 528.2, "r²SCAN": 528.81, "PBEsol": 529.14}, "standard_deviation_of_their_initial_state_shifts_in_PBEsol_eV": 0.23, "slope_of_the_layer's_initial_state_shifts_along_z_in_PBEsol_eV_per_nm": -0.1, "part of the line that is screening by the other layers, in the continuum model, eV": 0.0}], "atoms_with_a_hole": [{"atom": "O204", "place": "6.3 Å into the amorphous La₂O₃ from interface 1", "bonds_angstrom": {"La13": 2.296, "La11": 2.332, "La10": 2.352}, "bond_angles_degrees": [101, 112, 121], "iao_charge": -0.69, "O 1s shift, eV": {"HSE06": -0.26, "r²SCAN": -0.22, "PBEsol": -0.21}, "parts_of_PBEsol's_shift_eV": {"initial_state": -0.17, "final_state": -0.04}}, {"atom": "O51", "place": "5.7 Å into the amorphous La₂O₃ from interface 1", "bonds_angstrom": {"La2": 2.332, "La18": 2.375, "La29": 2.405, "La23": 2.574}, "iao_charge": -0.7, "O 1s shift, eV": {"HSE06": -0.06, "r²SCAN": -0.07, "PBEsol": -0.06}, "parts_of_PBEsol's_shift_eV": {"initial_state": -0.08, "final_state": 0.02}}, {"atom": "O67", "place": "1.3 Å into the amorphous La₂O₃ from interface 1", "bonds_angstrom": {"Hf127": 1.995, "La3": 2.508, "La16": 2.622, "La29": 2.63}, "iao_charge": -0.75, "O 1s shift, eV": {"HSE06": 0.69, "r²SCAN": 0.66, "PBEsol": 0.6}, "parts_of_PBEsol's_shift_eV": {"initial_state": 0.51, "final_state": 0.09}}, {"atom": "O158", "place": "0.4 Å into the amorphous HfO₂ from interface 1", "bonds_angstrom": {"Hf114": 2.049, "Hf128": 2.093, "La16": 2.474, "La30": 3.067}, "iao_charge": -0.77, "O 1s shift, eV": {"HSE06": 1.08, "r²SCAN": 1.03, "PBEsol": 0.93}, "parts_of_PBEsol's_shift_eV": {"initial_state": 0.68, "final_state": 0.25}}, {"atom": "O135", "place": "0.8 Å into the amorphous HfO₂ from interface 1", "bonds_angstrom": {"Hf92": 2.168, "Hf107": 2.188, "Hf128": 2.236, "La26": 2.504}, "iao_charge": -0.77, "O 1s shift, eV": {"HSE06": 1.34, "r²SCAN": 1.27, "PBEsol": 1.2}, "parts_of_PBEsol's_shift_eV": {"initial_state": 0.95, "final_state": 0.25}}, {"atom": "O210", "place": "3.1 Å into the amorphous HfO₂ from interface 1", "bonds_angstrom": {"Hf104": 2.143, "Hf119": 2.207, "Hf128": 2.285, "Hf103": 2.328}, "iao_charge": -0.8, "O 1s shift, eV": {"HSE06": 1.33, "r²SCAN": 1.25, "PBEsol": 1.18}, "parts_of_PBEsol's_shift_eV": {"initial_state": 0.93, "final_state": 0.25}}, {"atom": "O183", "place": "5.4 Å into the amorphous HfO₂ from interface 1", "bonds_angstrom": {"Hf93": 2.035, "Hf106": 2.096, "Hf99": 2.211}, "bond_angles_degrees": [104, 107, 124], "iao_charge": -0.77, "O 1s shift, eV": {"HSE06": 1.14, "r²SCAN": 1.08, "PBEsol": 0.97}, "parts_of_PBEsol's_shift_eV": {"initial_state": 0.65, "final_state": 0.32}}, {"atom": "O171", "place": "5.9 Å into the amorphous HfO₂ from interface 2", "bonds_angstrom": {"Hf102": 2.037, "Hf101": 2.074, "Hf111": 2.095}, "bond_angles_degrees": [96, 117, 134], "iao_charge": -0.75, "O 1s shift, eV": {"HSE06": 1.46, "r²SCAN": 1.38, "PBEsol": 1.25}, "parts_of_PBEsol's_shift_eV": {"initial_state": 0.83, "final_state": 0.42}}, {"atom": "O142", "place": "5.3 Å into the amorphous HfO₂ from interface 2", "bonds_angstrom": {"Hf96": 1.963, "Hf104": 2.084, "Hf115": 2.11}, "bond_angles_degrees": [98, 104, 155], "iao_charge": -0.73, "O 1s shift, eV": {"HSE06": 1.72, "r²SCAN": 1.64, "PBEsol": 1.5}, "parts_of_PBEsol's_shift_eV": {"initial_state": 1.07, "final_state": 0.43}}, {"atom": "O89", "place": "3.6 Å into the amorphous HfO₂ from interface 2", "bonds_angstrom": {"Hf110": 2.099, "Hf129": 2.197, "Hf126": 2.214, "Hf118": 2.32}, "iao_charge": -0.79, "O 1s shift, eV": {"HSE06": 1.93, "r²SCAN": 1.84, "PBEsol": 1.7}, "parts_of_PBEsol's_shift_eV": {"initial_state": 1.33, "final_state": 0.37}}, {"atom": "O145", "place": "1.5 Å into the amorphous HfO₂ from interface 2", "bonds_angstrom": {"Hf125": 2.046, "Hf94": 2.066, "Hf129": 2.101}, "bond_angles_degrees": [112, 113, 133], "iao_charge": -0.76, "O 1s shift, eV": {"HSE06": 1.3, "r²SCAN": 1.23, "PBEsol": 1.13}, "parts_of_PBEsol's_shift_eV": {"initial_state": 0.74, "final_state": 0.39}}, {"atom": "O202", "place": "0.9 Å into the amorphous HfO₂ from interface 2", "bonds_angstrom": {"Hf125": 1.918, "La19": 2.281, "La24": 2.332}, "bond_angles_degrees": [105, 111, 144], "iao_charge": -0.66, "O 1s shift, eV": {"HSE06": 0.72, "r²SCAN": 0.71, "PBEsol": 0.63}, "parts_of_PBEsol's_shift_eV": {"initial_state": 0.33, "final_state": 0.3}}, {"atom": "O83", "place": "0.3 Å into the amorphous La₂O₃ from interface 2", "bonds_angstrom": {"Hf120": 2.079, "Hf121": 2.084, "La6": 2.572}, "bond_angles_degrees": [108, 113, 133], "iao_charge": -0.8, "O 1s shift, eV": {"HSE06": 1.01, "r²SCAN": 0.97, "PBEsol": 0.84}, "parts_of_PBEsol's_shift_eV": {"initial_state": 0.67, "final_state": 0.17}}, {"atom": "O54", "place": "1.5 Å into the amorphous La₂O₃ from interface 2", "bonds_angstrom": {"Hf94": 1.958, "La1": 2.415, "La24": 2.441}, "bond_angles_degrees": [103, 115, 133], "iao_charge": -0.73, "O 1s shift, eV": {"HSE06": 0.37, "r²SCAN": 0.36, "PBEsol": 0.3}, "parts_of_PBEsol's_shift_eV": {"initial_state": 0.14, "final_state": 0.16}}, {"atom": "O78", "place": "1.5 Å into the amorphous La₂O₃ from interface 2", "bonds_angstrom": {"La27": 2.227, "La19": 2.529, "La31": 2.6, "La33": 2.723}, "iao_charge": -0.74, "O 1s shift, eV": {"HSE06": 0.1, "r²SCAN": 0.1, "PBEsol": 0.07}, "parts_of_PBEsol's_shift_eV": {"initial_state": 0.16, "final_state": -0.09}}, {"atom": "O181", "place": "5.8 Å into the amorphous La₂O₃ from interface 2", "bonds_angstrom": {"La14": 2.317, "La18": 2.397, "La11": 2.425, "La1": 2.634}, "iao_charge": -0.72, "O 1s shift, eV": {"HSE06": 0.09, "r²SCAN": 0.09, "PBEsol": 0.07}, "parts_of_PBEsol's_shift_eV": {"initial_state": 0.05, "final_state": 0.02}}], "agreement_of_the_functionals_on_those_shifts": {"margin": 0.1, "all methods": {"on_each_atom's_sign": {"agree": 13, "disagree": 0, "too_close_to_tell": 3}, "on_each_pair's_order": {"agree": 111, "disagree": 0, "too_close_to_tell": 9}}, "r²SCAN against HSE06": {"on_each_atom's_sign": {"agree": 13, "disagree": 0, "too_close_to_tell": 3}, "on_each_pair's_order": {"agree": 113, "disagree": 0, "too_close_to_tell": 7}, "mean_difference": -0.04, "mean_absolute_difference_as_percent_of_the_mean_size": 4.9, "mean_absolute_difference_in_changes_between_atoms_as_percent_of_their_mean_size": 5.7}, "PBEsol against HSE06": {"on_each_atom's_sign": {"agree": 13, "disagree": 0, "too_close_to_tell": 3}, "on_each_pair's_order": {"agree": 111, "disagree": 0, "too_close_to_tell": 9}, "mean_difference": -0.116, "mean_absolute_difference_as_percent_of_the_mean_size": 13.4, "mean_absolute_difference_in_changes_between_atoms_as_percent_of_their_mean_size": 12.5}}, "PBEsol's initial-state shifts of all the O atoms, with no hole": [{"layer": "amorphous La₂O₃", "bonded_to": "two La and one Hf", "atoms": 7, "mean_eV": 0.34, "range_eV": [0.09, 0.54]}, {"layer": "amorphous La₂O₃", "bonded_to": "three La and one Hf", "atoms": 8, "mean_eV": 0.47, "range_eV": [0.19, 0.67]}, {"layer": "amorphous La₂O₃", "bonded_to": "three La", "atoms": 7, "mean_eV": -0.15, "range_eV": [-0.27, -0.04]}, {"layer": "amorphous La₂O₃", "bonded_to": "four La", "atoms": 28, "mean_eV": 0.05, "range_eV": [-0.14, 0.33]}, {"layer": "amorphous La₂O₃", "bonded_to": "five La", "atoms": 3, "mean_eV": 0.15, "range_eV": [0.08, 0.21]}, {"layer": "amorphous La₂O₃", "bonded_to": "six La", "atoms": 1, "mean_eV": 0.02}, {"layer": "amorphous HfO₂", "bonded_to": "three Hf", "atoms": 33, "mean_eV": 0.82, "range_eV": [0.41, 1.41]}, {"layer": "amorphous HfO₂", "bonded_to": "four Hf", "atoms": 18, "mean_eV": 1.04, "range_eV": [0.82, 1.41]}, {"layer": "amorphous HfO₂", "bonded_to": "four Hf and one La", "atoms": 1, "mean_eV": 1.46}, {"layer": "amorphous HfO₂", "bonded_to": "three Hf and one La", "atoms": 16, "mean_eV": 0.92, "range_eV": [0.53, 1.52]}, {"layer": "amorphous HfO₂", "bonded_to": "two Hf and one La", "atoms": 4, "mean_eV": 0.79, "range_eV": [0.67, 1.01]}, {"layer": "amorphous HfO₂", "bonded_to": "two Hf and two La", "atoms": 8, "mean_eV": 0.76, "range_eV": [0.59, 1.02]}], "median minutes for one hole on 32 CPUs, with each functional starting from the last one's orbitals": {"PBEsol": 14.6, "r²SCAN": 11.5, "HSE06": 40.6}, "run_times": ["single points of the ground state in VASP, in PBEsol, then r²SCAN, then HSE06 (210 atoms): 5,913 s on 32 vCPUs (Intel Xeon).", "single points with a core hole in VASP, in PBEsol, then r²SCAN, then HSE06, 16 runs (210 atoms): 3,141 to 7,568 s each on 32 vCPUs (AMD EPYC, Intel Xeon)."]}